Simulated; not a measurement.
{"formula": "Sc4ZrN4", "space_group": "I4/m", "property": "relaxed structure and formation energy", "method": {"name": "r²SCAN", "program": "dft", "known_error": "On compounds other than oxides and halides in our tests, it missed measured formation enthalpies by 0.06 eV per atom and volumes by 1.6% on average. Its competing phases and elements may have used any of our builds. Put on one zero, their energies agreed within 0.13 meV per atom in nine of ten, but about one magnetic run in fifty ended in another state."}, "notes": ["A learned potential took the relaxation's first steps, and DFT finished it. No distortion of lower symmetry was looked for, except any that an order of spins or orbitals brings, so the crystal may be unstable against one.", "The hull is built from a list of measured and predicted phases of these elements, in the same method. Most of those were relaxed by a learned potential and then loosely by DFT, which in a few left the potential's cell as it was.", "In our tests the cohesive energies of 22 transition metals missed by 0.4 eV per atom on average, and a compound carries its elements' errors in proportion.", "The states at the Fermi level are averaged over about 0.1 eV.", "The formation energy is relative to hcp Sc (ferromagnetic in r²SCAN, unlike the real metal; the moments lower that metal by about 40 meV per Sc atom), ω-Zr (lower in r²SCAN than its usual form) and N₂ molecules.", "Our list of phases has no other structure of this formula, so none was compared."], "structure": {"cell": {"a": 7.193, "c": 4.499}, "sites": [["Sc", "8h", 0.1865, 0.3908, 0], ["Zr", "2a", 0, 0, 0], ["N", "8h", 0.0983, 0.7033, 0]], "relaxed_in": "r²SCAN", "before_relaxation": {"source": "a calculated one from the Alexandria database", "space_group": "I4/m", "cell": {"a": 7.221, "c": 4.524}, "sites": [["Sc", "8h", 0.1867, 0.391, 0], ["Zr", "2a", 0, 0, 0], ["N", "8h", 0.0986, 0.7027, 0]]}}, "values": {"formation_energy_eV_per_atom": -1.894, "energy_above_hull_meV_per_atom": 52, "cohesive_energy_eV_per_atom": 6.44, "band_gap_eV": 0.0, "states_at_fermi_level_per_eV_per_atom": 0.27, "unenhanced_sommerfeld_coefficient_mJ_per_K2_per_mol_of_atoms": 0.63, "density_g_per_cm3": 4.67, "volume_Å3_per_atom": 12.93, "magnetic_order": "none", "dimensions_of_bonding": 3, "is_polar": false, "nearest_neighbours_Å": {"Sc–N": 2.16, "Zr–N": 2.25}, "neighbours": {"Sc": "5 N (1 at 2.16, 3 at 2.25 and 1 at 2.34 Å), 9 Sc at 3.11 to 3.38 Å and 3 Zr (1 at 3.11 and 2 at 3.28 Å)", "Zr": "4 N at 2.25 Å and 12 Sc (4 at 3.11 and 8 at 3.28 Å)", "N": "5 Sc (1 at 2.16, 3 at 2.25 and 1 at 2.34 Å) and 1 Zr at 2.25 Å"}, "lowest_mixture_of_other_formulas": [{"formula": "Sc5ZrN6", "space_group": "C2/m", "share_of_atoms": 0.53, "formation_energy_eV_per_atom": -2.178, "structure_is_from": "Alexandria"}, {"formula": "Sc6N5", "space_group": "C2/m", "share_of_atoms": 0.394, "formation_energy_eV_per_atom": -2.002, "structure_is_from": "Alexandria"}, {"formula": "ScZr8", "space_group": "P6/mmm", "share_of_atoms": 0.075, "formation_energy_eV_per_atom": -0.02, "structure_is_by_analogy": true}], "energy_above_that_mixture_meV_per_atom": 52}, "notes_on_the_results": {"notes": ["Through its 5 N, Sc shares edges with 7 Sc and 1 Zr, and corners with 6 Sc (Sc–N–Sc 95 to 178°) and 3 Zr. Through its 4 N, Zr shares edges with 4 Sc, and corners with 12 Sc.", "No lower state came from starting with parallel spins.", "Its electrons could fill whole bands, but these overlap the next by at least 1.90 eV."]}, "run_times": {"relaxation_and_ground_state": ["The learned potential PET-MAD, first guess at the structure, which DFT may not use (9 atoms): 12 s on 4 vCPUs (AMD EPYC).", "r²SCAN single point, 5 runs (9 atoms): from 7 s (320 k-points, light settings) to 17 s (320 k-points, spin-polarised, light settings) on 4 vCPUs (AMD EPYC), summing to 66 s.", "r²SCAN relaxation (9 atoms, 320 k-points, 6 steps): 7 s on 16 vCPUs (AMD EPYC).", "r²SCAN single point with band energies (9 atoms, 384 k-points, bands at 282 k-points): 8 s on 16 vCPUs (AMD EPYC).", "Together these used 9.2 vCPU-minutes."]}}